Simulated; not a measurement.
{"formula": "WSb3(PO4)6", "space_group": "R3", "property": "relaxed structure and formation energy", "method": {"name": "r²SCAN+U (U = 3 eV on W)", "program": "dft", "known_error": "On oxides and halides with a U in our tests, it missed measured formation enthalpies by 0.03 eV per atom and volumes by 1% on average. Its competing phases and elements may have used any of our builds. Put on one zero, their energies agreed within 0.13 meV per atom in nine of ten, but about one magnetic run in fifty ended in another state."}, "notes": ["DFT took every step of the relaxation. No distortion of lower symmetry was looked for, except any that an order of spins or orbitals brings, so the crystal may be unstable against one.", "The values with spin–orbit coupling rest on a further run, with no atom moved and the spins started along c. All the others leave it out.", "The hull is built from a list of measured and predicted phases of these elements, in the same method. Most of those were relaxed by a learned potential and then loosely by DFT, which in a few left the potential's cell as it was.", "The energies of the metals with a U, and of O₂, F₂ and Cl₂, each have a shift that is fitted to measured formation enthalpies.", "A label such as Sb1 counts that element's sites, in the structure's order.", "The formation energy is relative to W's fitted energy, rhombohedral Sb, black P (measured enthalpies usually start from red P or else from white P, which lies higher) and O₂'s fitted energy.", "Our list of phases has no other structure of this formula, so none was compared.", "The relaxed crystal is itself among the listed phases, one from the Materials Project.", "The formation energy isn't corrected for spin–orbit coupling.", "r²SCAN+U can choose the wrong magnetic order, or give one to a crystal that really has none."], "caution": "Some of these results are doubtful; see the notes after them.", "values": {"formation_energy_eV_per_atom": -2.132, "energy_above_hull_meV_per_atom": 45, "band_gap_eV": 0.49, "gap_is_direct": false, "least_direct_gap_eV": 1.03, "density_g_per_cm3": 3.86, "volume_Å3_per_atom": 14.17, "magnetic_order": "ferromagnetic", "kind_of_order_is_decided_in_this_method": false, "net_moment_μB_per_formula_unit": 1.0, "band_gap_with_spin_orbit_eV": 0.48, "dimensions_of_bonding": 3, "is_polar": true, "nearest_neighbours_Å": {"P–O": 1.5, "W–O": 1.89, "Sb–O": 1.95}, "neighbours": {"W": "6 O (3 at 1.89 and 3 at 1.91 Å) [WO₆ octahedron, angles 86 to 93°]", "Sb1": "6 O at 1.95 Å [SbO₆ octahedron]", "Sb2": "6 O (3 at 2.05 and 3 at 2.19 Å) [SbO₆ octahedron, angles 83 to 97°]", "Sb3": "6 O (3 at 2.25 and 3 at 2.29 Å) [SbO₆ octahedron, angles 85 to 93°]", "P1 and P2": "4 O at 1.50 to 1.59 Å", "O1, O2, O5 and O8": "1 P at 1.50 to 1.52 Å and 1 Sb at 2.05 to 2.29 Å (P–O–Sb 134 to 140°)", "O3 and O6": "1 P at 1.54 to 1.56 Å and 1 Sb at 1.95 Å (P–O–Sb 138 to 148°)", "O4 and O7": "1 P at 1.57 to 1.59 Å and 1 W at 1.89 to 1.91 Å (P–O–W 147 to 159°)"}, "lowest_mixture_of_other_formulas": [{"formula": "SbP2O7", "space_group": "Pna2_1", "share_of_atoms": 0.294, "formation_energy_eV_per_atom": -2.16, "structure_is_from": "the Materials Project"}, {"formula": "Sb2P4O13", "space_group": "C2/c", "share_of_atoms": 0.279, "formation_energy_eV_per_atom": -2.192, "structure_is_by_analogy": true}, {"formula": "W2O3(PO4)2", "space_group": "Pnma", "share_of_atoms": 0.221, "formation_energy_eV_per_atom": -2.304, "structure_is_from": "the Materials Project"}, {"formula": "SbO(PO4)", "space_group": "C2/c", "share_of_atoms": 0.206, "formation_energy_eV_per_atom": -2.045, "structure_is_from": "the Materials Project"}], "energy_above_that_mixture_meV_per_atom": 45, "lower_form_from_a_second_start": {"space_group": "P1", "cell": {"a": 8.42, "b": 8.452, "c": 8.997, "alpha": 62.17, "beta": 62.17, "gamma": 60.31}, "sites": [["W", "1a", 0, 0, 0], ["Sb", "1a", 0.2837, 0.296, 0.131], ["Sb", "1a", 0.4996, 0.5047, 0.4877], ["Sb", "1a", 0.7765, 0.8029, 0.6284], ["P", "1a", 0.0995, 0.4096, 0.7961], ["P", "1a", 0.1784, 0.8793, 0.3077], ["P", "1a", 0.3924, 0.689, 0.8034], ["P", "1a", 0.6248, 0.1846, 0.3119], ["P", "1a", 0.6743, 0.1161, 0.809], ["P", "1a", 0.8713, 0.6341, 0.3197], ["O", "1a", 0.0345, 0.7984, 0.4764], ["O", "1a", 0.067, 0.4944, 0.3237], ["O", "1a", 0.1015, 0.2019, 0.8551], ["O", "1a", 0.1083, 0.4496, 0.9361], ["O", "1a", 0.1413, 0.0793, 0.2874], ["O", "1a", 0.1736, 0.8637, 0.1447], ["O", "1a", 0.1854, 0.8331, 0.8489], ["O", "1a", 0.2717, 0.4236, 0.6249], ["O", "1a", 0.3789, 0.7428, 0.3271], ["O", "1a", 0.4172, 0.6663, 0.6314], ["O", "1a", 0.4355, 0.4999, 0.9439], ["O", "1a", 0.4811, 0.1264, 0.948], ["O", "1a", 0.4898, 0.1442, 0.2808], ["O", "1a", 0.5213, 0.7913, 0.772], ["O", "1a", 0.5466, 0.3912, 0.3169], ["O", "1a", 0.6516, 0.0621, 0.4961], ["O", "1a", 0.659, 0.2831, 0.6342], ["O", "1a", 0.7395, 0.5531, 0.3241], ["O", "1a", 0.7567, 0.7139, 0.4771], ["O", "1a", 0.7735, 0.919, 0.7734], ["O", "1a", 0.8131, 0.1264, 0.8658], ["O", "1a", 0.8216, 0.1504, 0.1698], ["O", "1a", 0.8794, 0.8117, 0.1492], ["O", "1a", 0.9047, 0.5389, 0.7564]]}}, "structure": {"cell": {"a": 8.549, "c": 22.834}, "sites": [["W", "3a", 0, 0, 0.0006], ["Sb", "3a", 0, 0, 0.2083], ["Sb", "3a", 0, 0, 0.4939], ["Sb", "3a", 0, 0, 0.7075], ["P", "9b", 0.0131, 0.2836, 0.1037], ["P", "9b", 0.039, 0.6699, 0.2661], ["O", "9b", 0.0069, 0.1873, 0.4364], ["O", "9b", 0.0488, 0.8074, 0.5424], ["O", "9b", 0.0506, 0.2092, 0.1604], ["O", "9b", 0.0678, 0.2031, 0.0508], ["O", "9b", 0.0793, 0.5143, 0.4308], ["O", "9b", 0.1717, 0.7123, 0.9233], ["O", "9b", 0.179, 0.7175, 0.6224], ["O", "9b", 0.1827, 0.7501, 0.3124]], "relaxed_in": "r²SCAN+U (U = 3 eV on W)", "before_relaxation": {"source": "a calculated one from the Alexandria database", "space_group": "R3", "cell": {"a": 8.689, "c": 23.047}, "sites": [["W", "3a", 0, 0, 0], ["Sb", "3a", 0, 0, 0.2074], ["Sb", "3a", 0, 0, 0.4944], ["Sb", "3a", 0, 0, 0.7082], ["P", "9b", 0.0107, 0.2853, 0.1037], ["P", "9b", 0.0394, 0.6717, 0.2664], ["O", "9b", 0.0037, 0.1856, 0.436], ["O", "9b", 0.045, 0.8075, 0.5431], ["O", "9b", 0.0464, 0.2086, 0.1599], ["O", "9b", 0.0581, 0.2016, 0.0502], ["O", "9b", 0.088, 0.5136, 0.4318], ["O", "9b", 0.1711, 0.7091, 0.9231], ["O", "9b", 0.1755, 0.7113, 0.6206], ["O", "9b", 0.1766, 0.7462, 0.3142]]}}, "notes_on_the_results": {"notes": ["Another state ties with parallel spins, which are shown by convention.", "Through its 6 O, W shares corners with 6 P. Through its 6 O, each Sb shares corners with 6 P. Through its 4 O, each P shares corners with 1 W and 3 Sb.", "Started from a learned potential's guess instead, DFT relaxes the crystal into another form, with space group P1 and 13.77 Å³ per atom, which is 23 meV per atom lower, and which the energy above the hull doesn't count. That form is ferromagnetic, with moments of up to 0.45 μB within atomic spheres.", "Neighbours in that form: W has 6 O at 1.92 to 2.00 Å [WO₆ octahedron, angles 87 to 95°]. Sb1 has 6 O at 2.19 to 2.42 Å [SbO₆ octahedron, uneven bonds, angles 83 to 96°]. Sb2 has 6 O at 1.95 to 1.99 Å [SbO₆ octahedron, angles 84 to 100°]. Sb3 has 6 O at 1.93 to 1.96 Å [SbO₆ octahedron, angles 85 to 95°]. P1, P2, P3, P4, P5 and P6 have 4 O at 1.48 to 1.57 Å. O1, O8, O9, O10, O14, O15, O16, O17, O18, O19, O20 and O24 have 1 P at 1.54 to 1.56 Å and 1 Sb at 1.93 to 1.99 Å (P–O–Sb 135 to 153°). O2, O4, O5, O11, O12 and O13 have 1 P at 1.48 to 1.51 Å and 1 Sb at 2.19 to 2.42 Å (P–O–Sb 126 to 140°). O3, O6, O7, O21, O22 and O23 have 1 P at 1.53 to 1.57 Å and 1 W at 1.92 to 2.00 Å (P–O–W 136 to 154°).", "The other values and the later notes are of the crystal, and not of that form.", "The magnetic order is undecided, since the lowest states are too close to rank with confidence. The spins lie 8.5 Å or more apart and hardly couple, so they would be paramagnetic at all but the lowest temperatures.", "The gap depends on the order: in r²SCAN+U and on the same k-points, another state, with opposed spins and no net moment, has a gap that is 0.07 eV wider.", "Occupations of the d shells' natural orbitals, out of 1 for each spin, with U = 3 eV on W: W, majority 0.38 × 2, 0.35, 0.33 × 2 and minority 0.38 × 2, 0.33, 0.32 × 2.", "The band gap runs from the top of the valence bands at the zone-boundary point k = (0.5, 0, 0.5) in the majority spin to the bottom of the conduction bands at the zone-boundary point k = (0, 0, 1.5) in the other. The least direct gap within one spin lies at the zone-boundary point k = (0.5, 0, 0.5). Here k is in the reciprocal axes of the conventional cell.", "Where a spin is spread over several atoms, as here, the gap in r²SCAN+U was mostly from a tenth to nearly all of HSE06's in our tests."]}, "run_times": {"relaxation_and_ground_state": ["The learned potential PET-MAD, first guess at the structure, which DFT may not use (34 atoms): 17 s on 4 vCPUs (AMD EPYC).", "r²SCAN+U single point (34 atoms, 25 k-points, spin-polarised): 26 s on 16 vCPUs (AMD EPYC).", "r²SCAN+U search for the lowest filling of the orbitals, 3 runs (34 atoms, spin-polarised, light settings): from 79 s (8 k-points) to 10 min (9 k-points) on 4 vCPUs (AMD EPYC), summing to 18 min.", "r²SCAN+U single point, 37 runs: from 11 s (34 atoms, 50 k-points, light settings) to 2.6 min (68 atoms, 54 k-points, spin-polarised) on 16 vCPUs (AMD EPYC), summing to 23 min.", "r²SCAN+U relaxation, 4 runs (34 atoms, spin-polarised): from 24 s (50 k-points, 3 steps) to 3.3 min (3×3×3 k-mesh, 21 steps) on 16 vCPUs (AMD EPYC), summing to 7.3 min.", "r²SCAN+U single point with band energies, 4 runs (34 atoms, spin-polarised): from 25 s (3×3×3 k-mesh, bands at 15 k-points) to 73 s (108 k-points, bands at 71 k-points) on 16 vCPUs (AMD EPYC), summing to 3.3 min.", "r²SCAN+U+SOC single point with band energies (34 atoms, 3×3×3 k-mesh, bands at 15 k-points): 44 s on 16 vCPUs (AMD EPYC).", "Together these used 11 vCPU-hours."]}}